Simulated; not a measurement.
{"formula": "AgInW2O8", "space_group": "P2/c", "property": "point defect", "of": {"defect": "interstitial O"}, "method": {"name": "HSE06 supercell at one k-point, with the atoms held where r²SCAN left them after a search in PBEsol, and corrected for its size", "program": "VASP 6.6.1, with our DFT code for the band gap and the permittivities, and pydefect 0.10.1 for the correction"}, "notes": ["Charges from +2 to −2 were calculated, in a supercell of 96 atoms whose images lie 11.6 Å apart. There, at one mean-value k-point, away from Γ, VASP relaxed 16 defect structures with PBEsol, and then, with r²SCAN, the best at each charge that the defect held. A relaxation stops, often at its first step in the second functional, once it is predicted to gain under 4 meV more in the first or 8 meV in the second, and that gain is counted. One that runs out of steps may have up to 50 meV left. The size correction (after Kumagai and Oba) uses a static permittivity of 11.0 to 17.4 by axis.", "Each charge's spin was chosen at a k-point that splits degenerate levels, and in PBEsol unless another came close there, so a higher one may be the true one. Only its likeliest places were calculated, so a lower one may have been missed. Only the nearest neighbours are listed, so longer bonds may be left out.", "The remaining notes are on the crystal's structure and ground state.", "r²SCAN puts Cu's and Ag's filled d levels too high, so such a compound's gap is typically 0.8 to 1.5 eV too narrow, and can close."], "caution": "Some of these results are doubtful; see the notes after them.", "values": {"host_band_gap_eV": 3.52, "stable_charges": [2, 1, 0, -2], "transition_levels": [{"charges": "+2/+1", "above_valence_band_eV": 0.14, "below_conduction_band_eV": 3.38}, {"charges": "+1/0", "above_valence_band_eV": 0.3, "below_conduction_band_eV": 3.22}, {"charges": "0/-2", "above_valence_band_eV": 2.17, "below_conduction_band_eV": 1.35}]}, "structure": {"cell": {"a": 10.271, "b": 5.84, "c": 5.039, "beta": 90.84}, "sites": [["Ag", "2e", 0, 0.186, 0.25], ["In", "2f", 0.5, 0.1858, 0.25], ["W", "4g", 0.2597, 0.3223, 0.7549], ["O", "4g", 0.1476, 0.1319, 0.6197], ["O", "4g", 0.1714, 0.4051, 0.0622], ["O", "4g", 0.369, 0.3961, 0.4514], ["O", "4g", 0.3847, 0.1234, 0.8963]], "relaxed_in": "r²SCAN", "starting_structure": "a calculated one from the Materials Project"}, "ground_state": {"method": "r²SCAN", "program": "our DFT code", "energy_above_hull_meV_per_atom": 0, "magnetic_order": "none"}, "notes_on_the_results": {"notes": ["VASP then ran HSE06 on five of the defect's structures and on the perfect cell, with the atoms held. Those are the states that were stable in r²SCAN or might become so, and the hybrid hasn't tested any other charge. The valence-band top is the perfect cell's highest level, moved by r²SCAN's step from its k-point to the true top, and the gap of 3.5 eV is HSE06's by our DFT code. These values leave out spin–orbit coupling, which narrows the ground state's gap by 0.08 eV.", "As the Fermi level rises through the gap, the defect's charge goes from +2 to +1, then 0, then −2. (+2/+1) lies 0.14 eV above the valence-band top and 3.38 eV below the conduction-band bottom. (+1/0) lies 0.30 eV above the valence-band top and 3.22 eV below the conduction-band bottom. (0/−2) lies 2.17 eV above the valence-band top and 1.35 eV below the conduction-band bottom. It takes more than one electron at once (negative U), and there the charge −1 lies 0.27 eV higher.", "Counting from the valence-band top, the study from r²SCAN's energies, in the same gap, has (+2/0) at 0.61 eV; (0/−2) at 2.04 eV.", "At a charge of −2, it has 1 W at 1.82 Å, and one O atom has moved 0.8 Å away from it. At a charge of 0, it has 1 O at 1.50 Å. At a charge of +1, with one unpaired electron and 78% of the atoms' spin on one O and two Ag, it has 1 O at 1.38 Å. At a charge of +2, it has 1 O at 1.35 Å.", "At a charge of +2, HSE06 leaves a force of 1.9 eV/Å, net of any in the perfect cell, on an atom, so that state might gain up to some tenths of an eV by relaxing.", "That near the valence-band top, and at so high a charge, (+2/+1) may not lie in the gap at all, given the error of the correction for the cell's size. Not every starting structure settled in the search for a distortion that traps a hole at a charge of −2, so a lower state at a charge of −1 may have been missed.", "The charge +1 is stable by only 0.08 eV, which is within this method's error, so it may not be stable at all. In the study in r²SCAN, the last hole at a charge of +1 is bound hardly more deeply, if at all, than one that traps itself in the perfect crystal, which gains 0.45 eV with its self-interaction avoided. So it may belong or pass to the host, and that charge may not be stable. In such a compound of W, HSE06's gap may be too wide as well as too narrow, and the levels' depths err with it.", "Another form of this crystal is 3 meV per atom lower, so this one may be unstable to a distortion that this supercell can't hold."], "on_the_method": {"known_error": "This sort of defect wasn't checked systematically, but donors' levels deeper than 0.1 eV were 0.3 eV from measured ones on average, and anion vacancies' 0.5 eV."}}, "run_times": {"this_property": ["Our DFT code, r²SCAN single point (24 atoms, 36 k-points): 15 s on 4 vCPUs (AMD EPYC).", "Our DFT code, HSE06 single point with band energies (24 atoms, 36 k-points, bands at 6 k-points): 3.8 min on 16 vCPUs (AMD EPYC).", "Our DFT code, r²SCAN single point with band energies (24 atoms, 64 k-points, bands at 4 k-points): 21 s on 4 vCPUs (AMD EPYC).", "Our DFT code, r²SCAN DFPT Γ-point phonons, permittivity and Born charges with their ground state (24 atoms, 48 k-points, further k-points of its own for the field's response): 87 s on 16 vCPUs (AMD EPYC).", "pydefect, finite-size charge corrections, 26 runs: 2 to 6 s each on 4 vCPUs, summing to 77 s.", "Its runs, timed or not, include those on the perfect crystal, and the semilocal search for the defect's structures."]}}